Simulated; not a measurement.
{"material": "amorphous Si₇₃H₁₆B₁₁ at 2.262 g/cm³", "family": "covalent amorphous films", "design": {"base": "Si", "second": "B", "second_percent": 11, "third": "H", "third_percent": 16, "fourth": null, "fourth_percent": 0, "packing": 100}, "nominal_atomic_percent": {"B": 11.0, "H": 16.0, "Si": 73.0}, "method": "One cell of this glass, which learned potentials quenched from the melt and DFT then relaxed. One cell's values scatter about the glass's. Springs hindered gas molecules from forming while it was hot, and where there is Si they also hinder any O from bonding to C or H. The density is an input. So fast a quench leaves far more dangling bonds than a real film has, and the composition may really crystallise or unmix. VASP then calculated the cells in r²SCAN+rVV10 at one k-point, without spin. A cell counts as relaxed if no force is over 0.15 eV/Å. A learned potential proposes how the ions follow a strain or a field, and directions in which it slides are pinned. That can leave one cell's modulus a fifth too high. The moduli are Voigt's averages, an upper bound. Neighbours are counted within 0.4 Å of the sum of their covalent radii but not across four-membered rings, and their means are over the atoms other than hydrogen. The mean bond length averages each kind of bond's median, and leaves out bonds to hydrogen. The formation energy is from the elements' crystals and molecules, whose runs had their own cutoff and k-meshes, with no correction. The electrons' responses are plain r²SCAN's. The spectrum is of independent electrons on a finer mesh, with the empty bands raised by HSE06's shift. The index is at 633 nm, from ε∞ in a finite field, with that spectrum's dispersion. A defect's absorption can pull a cell's index below √ε∞.", "check_against_measurements": {"summary": "Against measurements on deposited films, at their measured densities, this method's mean error, and its root-mean-square error in a change, were: Young's modulus 15% high and 31% (9 cases, and 4 with no value); index 31% high and 76% (10 cases, and 7 with no value); dielectric constant κ 4% low and 23% (13 cases, and 1 with no value). Over amorphous materials of all sorts, they were 1% high and 2% for 50 bond lengths, and 1% high and 13% for 53 coordination numbers. The index did no better than predicting no change. No formation energy or thermal conductivity was compared.", "properties": {"Young's modulus": {"bar": "missed, with an error in a change of 31%, against a bar of 22% and 143% for predicting no change", "least_change_taken_as_resolved": "37%"}, "dielectric constant κ": {"bar": "missed, with an error in a change of 23%, against a bar of 15% and 40% for predicting no change", "least_change_taken_as_resolved": "27%"}, "mean bond length": {"bar": "missed, with an error in a change of 2.7% among films, against a bar of 2% and 22% for predicting no change", "least_change_taken_as_resolved": "4%"}, "mean coordination number": {"bar": "missed, with an error in a change of 13% (15% among films), against a bar of 10% and 69% for predicting no change", "least_change_taken_as_resolved": "17%"}}, "failed": {"refractive index": "an error in a change of 76%, against a bar of 3.5% and 18% for predicting no change"}}, "atoms_in_the_cell": {"B": 13, "H": 17, "Si": 81}, "density_g_per_cm3": 2.262, "youngs_modulus_gpa": 103.938, "mean_coordination": 4.16, "mean_bond_length_angstrom": 2.283, "formation_energy_ev_per_atom": 0.269, "pressure_gpa": 0.099, "bulk_modulus_gpa": 72.517, "shear_modulus_gpa": 41.209, "hse06_gap_between_levels_at_gamma_ev": 0.427, "failures": ["It gave no response to a field. Its gap in r²SCAN is under 0.25 eV, which is too narrow for a finite field."], "structure_from_the_learned_potential": {"cubic_cell_side_angstrom": 12.132, "positions_angstrom": {"B": [[11.109, 8.801, 1.303], [11.9, 4.589, 5.386], [5.097, 6.02, 8.918], [1.162, 10.309, 10.995], [10.666, 10.106, 2.31], [10.829, 5.589, 6.381], [7.373, 10.725, 9.723], [3.144, 3.951, 11.069], [3.523, 1.417, 7.733], [10.025, 10.06, 0.689], [5.974, 7.462, 8.558], [9.344, 5.147, 3.252], [11.429, 4.015, 6.989]], "H": [[5.765, 0.474, 11.249], [1.011, 10.311, 0.046], [6.281, 8.099, 9.536], [2.916, 3.382, 10.028], [4.362, 5.095, 5.92], [6.046, 6.682, 5.412], [4.34, 3.143, 5.023], [7.797, 9.61, 9.886], [0.242, 9.918, 10.324], [8.959, 9.618, 0.355], [3.698, 1.639, 6.568], [1.799, 2.525, 6.407], [4.148, 5.652, 8.269], [0.059, 8.757, 0.814], [2.32, 4.913, 6.88], [11.413, 3.774, 4.655], [2.982, 2.311, 8.327]], "Si": [[10.711, 2.061, 7.046], [3.019, 10.778, 4.869], [11.394, 8.345, 3.39], [9.891, 8.242, 8.627], [4.626, 9.805, 11.712], [10.264, 10.599, 8.273], [1.77, 2.558, 3.506], [1.553, 8.259, 2.899], [5.612, 8.183, 0.914], [11.631, 7.074, 7.527], [10.339, 11.719, 11.628], [3.081, 0.818, 0.158], [5.538, 8.992, 3.179], [7.343, 11.844, 1.475], [8.644, 8.132, 5.592], [5.026, 8.931, 7.449], [7.437, 2.072, 2.073], [7.709, 8.394, 3.504], [2.029, 12.043, 10.45], [11.917, 9.686, 5.323], [10.488, 5.175, 1.608], [7.859, 7.342, 7.658], [12.016, 0.691, 10.332], [7.378, 3.881, 5.689], [4.21, 8.68, 5.148], [5.278, 2.965, 2.11], [1.428, 3.872, 12.085], [11.981, 0.131, 7.926], [7.716, 6.152, 2.613], [2.39, 7.152, 4.793], [6.234, 4.511, 9.536], [10.612, 7.031, 10.505], [1.307, 3.865, 6.687], [9.977, 4.809, 10.428], [7.693, 7.058, 0.472], [6.203, 10.991, 8.087], [8.746, 10.428, 2.716], [10.147, 3.201, 0.281], [0.099, 4.31, 8.807], [1.345, 4.933, 4.096], [0.141, 1.013, 4.274], [4.83, 0.099, 4.668], [8.477, 4.023, 8.889], [11.989, 11.589, 2.556], [1.218, 8.279, 6.561], [1.988, 10.54, 2.737], [2.087, 6.964, 1.059], [7.629, 5.077, 11.326], [8.85, 1.778, 8.433], [9.766, 10.123, 6.061], [2.792, 9.523, 7.983], [10.028, 7.302, 0.575], [7.865, 2.847, 12.043], [4.344, 6.28, 0.98], [2.336, 7.132, 10.85], [6.997, 1.943, 7.011], [0.707, 5.236, 1.748], [0.523, 6.441, 9.585], [4.039, 2.165, 3.946], [11.308, 1.146, 0.97], [5.365, 1.106, 8.49], [10.059, 1.582, 4.827], [8.952, 11.93, 9.716], [1.371, 1.954, 1.236], [2.442, 11.917, 8.14], [1.014, 11.617, 5.814], [5.569, 5.306, 5.087], [8.857, 5.286, 6.964], [6.788, 12.028, 5.978], [2.775, 9.321, 10.321], [11.851, 3.036, 10.696], [4.376, 2.71, 12.061], [3.69, 11.062, 1.275], [10.131, 6.476, 4.605], [8.721, 3.284, 3.811], [8.779, 11.722, 4.725], [5.534, 5.202, 2.735], [6.435, 11.259, 11.399], [4.142, 5.648, 10.791], [5.47, 11.251, 2.702], [6.049, 2.329, 10.473]]}}, "structure_relaxed_by_dft": {"cubic_cell_side_angstrom": 12.132, "positions_angstrom": {"B": [[11.117, 8.79, 1.327], [11.822, 4.607, 5.344], [4.958, 6.091, 8.875], [0.851, 10.572, 11.027], [10.721, 10.114, 2.318], [10.784, 5.51, 6.473], [7.389, 10.721, 9.744], [3.255, 3.964, 11.072], [3.474, 1.473, 7.744], [9.938, 10.108, 0.756], [5.914, 7.489, 8.553], [9.369, 5.107, 3.203], [11.521, 3.917, 6.944]], "H": [[5.733, 0.439, 11.239], [0.782, 10.495, 0.086], [6.296, 8.056, 9.566], [3.027, 3.406, 10.021], [4.356, 5.091, 5.964], [6.029, 6.697, 5.428], [4.331, 3.172, 5.049], [7.83, 9.6, 9.878], [0.228, 9.826, 10.312], [8.91, 9.603, 0.383], [3.665, 1.708, 6.579], [1.871, 2.534, 6.207], [3.973, 5.742, 8.258], [0.063, 8.733, 0.805], [2.306, 4.875, 6.949], [11.373, 3.827, 4.545], [2.843, 2.335, 8.322]], "Si": [[10.698, 2.03, 7.073], [3.05, 10.788, 4.925], [11.358, 8.285, 3.393], [9.814, 8.269, 8.617], [4.621, 9.79, 11.758], [10.25, 10.608, 8.237], [1.796, 2.503, 3.521], [1.535, 8.275, 2.97], [5.642, 8.189, 0.943], [11.544, 7.046, 7.58], [10.334, 11.72, 11.639], [3.138, 0.812, 0.241], [5.58, 9.007, 3.208], [7.332, 11.853, 1.451], [8.632, 8.1, 5.602], [5.033, 8.994, 7.466], [7.501, 2.083, 2.018], [7.746, 8.362, 3.489], [2.339, 11.9, 10.456], [11.878, 9.603, 5.342], [10.538, 5.185, 1.563], [7.796, 7.344, 7.647], [0.045, 0.342, 10.245], [7.371, 3.878, 5.673], [4.231, 8.689, 5.174], [5.331, 2.942, 2.135], [1.555, 3.859, 12.092], [12.0, 0.095, 7.847], [7.739, 6.129, 2.567], [2.408, 7.153, 4.835], [6.078, 4.552, 9.531], [10.568, 7.125, 10.487], [1.339, 3.882, 6.429], [10.268, 4.824, 10.167], [7.7, 7.043, 0.424], [6.212, 11.042, 8.106], [8.741, 10.414, 2.685], [10.253, 3.352, 0.002], [0.015, 4.174, 8.854], [1.389, 4.937, 4.07], [0.098, 1.034, 4.287], [4.86, 0.116, 4.731], [8.417, 4.094, 9.007], [12.048, 11.616, 2.563], [1.204, 8.212, 6.624], [2.012, 10.534, 2.786], [2.148, 6.99, 1.155], [7.381, 5.047, 11.344], [8.844, 1.845, 8.496], [9.734, 10.103, 6.036], [2.779, 9.554, 7.966], [10.041, 7.279, 0.565], [7.95, 2.857, 11.979], [4.381, 6.284, 1.044], [2.205, 7.259, 10.96], [6.997, 1.974, 7.025], [0.739, 5.221, 1.721], [0.477, 6.333, 9.654], [4.08, 2.167, 3.977], [11.307, 1.233, 0.895], [5.332, 1.146, 8.476], [10.038, 1.596, 4.846], [8.953, 11.944, 9.678], [1.389, 1.91, 1.264], [2.431, 11.931, 8.09], [0.979, 11.579, 5.734], [5.553, 5.312, 5.114], [8.797, 5.267, 7.01], [6.843, 12.042, 6.005], [2.737, 9.447, 10.328], [0.067, 2.741, 10.691], [4.437, 2.692, 12.084], [3.723, 11.044, 1.346], [10.114, 6.409, 4.626], [8.718, 3.277, 3.793], [8.808, 11.718, 4.702], [5.568, 5.182, 2.772], [6.421, 11.237, 11.393], [4.07, 5.757, 10.839], [5.511, 11.263, 2.763], [6.067, 2.31, 10.481]]}}, "run_times": ["melt and quenches on learned NEPs in LAMMPS, and an anneal on PET-MAD-S 1.6, 6 runs (111 to 112 atoms): 2,701 to 2,792 s each on 4 vCPUs (Intel Xeon).", "r²SCAN+rVV10 relaxation in VASP, 6 runs (111 to 112 atoms): 260 to 1,132 s each on 16 vCPUs (AMD EPYC, Intel Xeon).", "r²SCAN response to a field in VASP, 2 runs (111 to 112 atoms): 1,750 to 3,925 s each on 16 vCPUs (AMD EPYC).", "r²SCAN+rVV10 force constants in VASP (112 atoms): 281 s on 16 vCPUs (Intel Xeon).", "r²SCAN+rVV10 elastic constants in VASP, 6 runs (111 to 112 atoms): 452 to 1,331 s each on 16 vCPUs (AMD EPYC, Intel Xeon).", "HSE06 levels in VASP, 4 runs (111 to 112 atoms): 49 to 68 s each on 16 vCPUs (Intel Xeon).", "r²SCAN optical spectrum in VASP, 4 runs (111 to 112 atoms): 251 to 594 s each on 16 vCPUs (AMD EPYC, Intel Xeon).", "r²SCAN response to a field in VASP, with no result, 2 runs: 40 to 68 s each on 16 vCPUs (AMD EPYC, Intel Xeon).", "r²SCAN+rVV10 force constants in VASP, with no result: 346 s on 16 vCPUs (AMD EPYC)."]}